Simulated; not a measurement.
{"formula": "C7H5Cl2FN2O3", "space_group": "P-1", "property": "spin–orbit splittings at the band edges", "method": {"name": "r²SCAN with spin–orbit coupling", "program": "dft", "known_error": "In our tests on 11 semiconductors with no atom heavier than tellurium, r²SCAN's split-off energies were typically 5% under the measured ones (in Carrier and Wei, arXiv:cond-mat/0403409), while its gaps are usually too narrow, and its spin splittings have had only one test against measurement (Sakano et al., arXiv:1205.3005)."}, "notes": ["The bands, and so the gap, were made self-consistent with spin–orbit coupling, with no atom moved.", "The crystal has an inversion, which with time reversal keeps every level twofold, so no band's spins are split.", "Coordinates of k are in the reciprocal axes of the conventional cell.", "The remaining notes are on the crystal's structure and ground state.", "In a crystal of molecules, the gap in r²SCAN+rVV10 was typically 35 to 45% narrower than by G₀W₀ in our tests."], "values": {"r²SCAN_gap_without_the_coupling_eV": 3.93, "r²SCAN_gap_with_the_coupling_eV": 3.93, "valence_top_at": "near k = (0.08, −0.17, 0.25)", "conduction_bottom_at": "zone-boundary point k = (0, 0, 0.5)", "valence_spin_splitting_meV": 0, "valence_spin_splitting_coefficient_α_eV_Å": 0, "conduction_spin_splitting_meV": 0, "conduction_spin_splitting_coefficient_α_eV_Å": 0}, "structure": {"cell": {"a": 6.928, "b": 7.521, "c": 8.856, "alpha": 87.72, "beta": 80.5, "gamma": 72.69}, "sites": [["C", "2i", 0.0615, 0.2612, 0.3807], ["C", "2i", 0.1653, 0.4236, 0.1638], ["C", "2i", 0.1769, 0.5909, 0.0957], ["C", "2i", 0.2607, 0.1438, 0.4254], ["C", "2i", 0.2692, 0.592, 0.9424], ["C", "2i", 0.3207, 0.2631, 0.9459], ["C", "2i", 0.3412, 0.4184, 0.8651], ["H", "2i", 0.0079, 0.1798, 0.3066], ["H", "2i", 0.0513, 0.6998, 0.5155], ["H", "2i", 0.2526, 0.8653, 0.9359], ["H", "2i", 0.3924, 0.7399, 0.7769], ["H", "2i", 0.3745, 0.9287, 0.5387], ["O", "2i", 0.0772, 0.4305, 0.3116], ["O", "2i", 0.2402, -0.0014, 0.5053], ["O", "2i", 0.4223, 0.1829, 0.3928], ["N", "2i", 0.2363, 0.2612, 0.0898], ["N", "2i", 0.284, 0.75, 0.8707], ["Cl", "2i", 0.0788, 0.7982, 0.1966], ["Cl", "2i", 0.4461, 0.4064, 0.6745], ["F", "2i", 0.3924, 0.0975, 0.8743]], "relaxed_in": "r²SCAN+rVV10", "starting_structure": "a measured one from the Crystallography Open Database"}, "ground_state": {"method": "r²SCAN+rVV10", "program": "dft", "energy_above_hull_meV_per_atom": 223, "magnetic_order": "none"}, "notes_on_the_results": {"notes": ["Without the coupling, neither edge is a threefold level that lies clear of the other bands, so no split-off energy is given."]}, "run_times": {"this_property": ["r²SCAN single point, 2 runs (40 atoms): 6 s (24 k-points) and 16 s (100 k-points) on 16 vCPUs (AMD EPYC).", "r²SCAN single point with band energies, 2 runs (40 atoms, 24 k-points): 11 s (bands at 37 k-points) and 17 s (bands at 93 k-points) on 16 vCPUs (AMD EPYC).", "r²SCAN+SOC single point with band energies (40 atoms, 24 k-points, with a search for the band edges over many further k-points): 23 s on 16 vCPUs (AMD EPYC).", "Together these used 19 vCPU-minutes."]}}